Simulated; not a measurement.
{"title": "A matched pair for the selective deposition of Ru: RuO₄, with BuNH₂ as the inhibitor, on Ru(0001) and on SiO₂", "precursor": "RuO₄ [ruthenium tetroxide]", "inhibitor": "BuNH₂ [butylamine]", "co-reactant": "H₂ [hydrogen]", "series": ["Selective deposition: RuO₄ [ruthenium tetroxide], after each inhibitor, on two surfaces. The first is bare Ru(0001), and the second is amorphous SiO₂ with 4.1 OH per nm²"], "method": "Plane-wave PAW DFT, on periodic slabs. Learned potentials quenched any glass and proposed the poses and paths, and r²SCAN+rVV10 refined the lowest, so it gives the structures, bond lengths and charges. The other functionals' energies are single points on those structures, with hybrids only where the slab has a gap. A lower pose or path may exist, and only a few sorts of first reaction were searched. On a layer those were up to three sorts at what is left of the surface, and one attack on the inhibitor.", "known_errors": "Such calculations failed our test of whether they predict a measured selectivity. A kinetic rule, which we fixed beforehand, turned their energies into a call of growth on one surface, on the other, or with no selectivity. It was right for 22 of 50 published cases (44%), where always saying “no selectivity” is right for 25. Of the 25 selective cases it got 6 and had 3 backwards, and it called 9 of the other 25 selective. Where all the functionals agreed it was right for 19 of 38. On 24 further cases it got 11, as does that same guess. This tests the slabs, the energies and that rule together, and says nothing of any one energy's accuracy. The simpler comparisons of rates that are given here weren't tested themselves, and neither they nor the methods' agreement should be read as a forecast of whether or where a film grows. Each surface is one small, ideal patch, which is taken to stay as it is. A rate is that of the most reactive site that was found, however scarce, so a face with few such sites can seem as reactive as one with many. Steps, grain boundaries, dirt, later reactions, the precursor's decomposition in the gas and the growth of nuclei are left out, so a ratio of first steps' rates isn't a film's selectivity. This method's transition states missed our check against measurements: r²SCAN+rVV10 put 18 of 19, mostly of small molecules on silicon and metals, lower against the gas than experiments do, and was off by 0.38 eV on average (76% of their mean size, or 3.7 decades in a rate at 250 °C), and rev-vdW-DF2 by 0.30 eV (59%). A second check judged r²SCAN+rVV10's mean errors by pass marks that we fixed beforehand. Its measurements are mostly of small molecules, and its desorptions mostly of weakly bound ones, near 200 K. The 55 free-energy barriers to desorption from metals were 22% off, mostly too high, which passes, but is no better than guessing one value for all (rev-vdW-DF2 was 30% off, mostly too low, and misses). Without Au and Ag r²SCAN+rVV10's error is 32%, which would miss. The 31 on bare oxides and graphite were 18% off, which passes (rev-vdW-DF2 was 29% off, and misses). The 20 prefactors of desorption were 1.5 decades off, mostly too high, which only just passes, but is no better than guessing one value for all. The 16 free-energy barriers to a first reaction on metals were 26% off, mostly too low, which misses (rev-vdW-DF2 was 26% off, mostly too low, and misses). The 14 free-energy barriers to a layer's decomposition on metals were 51% off, mostly too high, which misses, and is no better than guessing one value for all (rev-vdW-DF2 was 50% off, and misses). The worst was four times too high, in a perfect layer that left its fragments no free site, and 3 more layers gave no value. The 10 chances that a precursor reacts at a collision were 4.2 decades off, too high in 8, which misses, and is no better than guessing one value for all (rev-vdW-DF2 was 4.0 decades off, too high in 8, and misses). About half of those references are our estimates from the dose that saturates a face, whereas the calculation is for its best site. The 12 chances that H₂ or CH₄ reacts at a collision with a metal were 1.6 decades off, too high in 12, which passes (rev-vdW-DF2 was 1.0 decades off, too high in 10, and passes). The 43 full layers' densities were 27% off, which misses. On metals the outcome was right for 42 of 43 molecules that react on heating, and 18 of 27 that leave whole, which misses. Another 5 of its slowest cases hadn't ended. No rate was checked for a precursor of Mo, Ru or Hf, on a native oxide, or for any precursor on a layer. The SiO₂ slab isn't in its lowest form. The values here count from the slab as it was prepared, unless they say otherwise.", "definitions": "Energies are electronic ones, in eV, with no zero-point term. A binding energy, a top and a reaction energy count from the surface and the molecule apart, and are negative where they lie lower. A reaction's top is its highest saddle, or what stands in for one, and its products may lie higher still. Its barrier is that top above the whole molecule's bound state, as it's given. No barrier was searched between that state and the gas or a path's start, so the desorption barrier is taken as the binding's size. A reaction's values are those of the site where its path was followed, and its product may lie lower at another. A table of the fastest reaction's rates takes each method's own fastest at each temperature. But on a layer each reaction's way in from the gas was followed too, and gives the top where it's the harder step. A layer's loss counts from the intact layer, with any co-reactant apart. It's that of one of the better-held molecules, so a weaker one may go sooner, and the last ones later. A method that has no value for it is given r²SCAN+rVV10's in the fates. Those and the uptakes are a freshly dosed layer's, before any co-reactant. A star marks what is bound to the surface, and ·H a molecule or ligand that has taken up a hydrogen.", "rates": {"about": "Rates are by transition-state theory, from each named method's energies on r²SCAN+rVV10's structures, with a value for each temperature. The spread is the range of the methods' logarithms. rev-vdW-DF2 and optB88-vdW are close kin, so their agreement shows little. Gases are ideal, with their translation, rigid rotation, symmetry number and spin. Calculated vibrations are r²SCAN+rVV10's harmonic ones, of the whole molecule and of the surface's light atoms that it engages. A small imaginary one counts as real, and any under 50 cm⁻¹ is raised to that. Vibrations from the clean face are r²SCAN+rVV10's harmonic ones for the same sort of state without the inhibitor, so they leave out any entropy that crowding takes. Estimated vibrations come from a rule of ours, which turns a gas's rigid motions into soft vibrations and is fitted to calculated ones, so their prefactors are only typical ones. On 919 calculated states, most of them outside that fit, it misses the free energy's thermal part by 12% on average (about 13-fold in a rate at 280 °C), and by far more with bulky ligands, so it's shifted to match a like calculated state where there is one. Every site is taken to cover 0.2 nm², to match the calculated one, to ignore its neighbours and to trap each molecule that strikes it while it's empty. Desorption follows from that by detailed balance. “At once” marks a constant over kT/h, about 10¹³ s⁻¹, where this theory fails and no spread is given. A reaction's rate is how fast an unreacted site is converted for good, if that were its only reaction. A product can fall back until its by-product leaves, or until a further step uses it up, which is assumed to take a second. Only the time that a site spends unreacted is counted, so a rate can exceed that step's. A reaction with no barrier, whose product lies below the bound molecule, is taken straight from the gas, with no wait as that molecule, so its rate is an upper limit. A layer's group that leaves as a molecule counts as lost only once it's in the gas. An H atom that splits off an arriving molecule on a metal is assumed not to return. The rate includes the wait for a molecule, so it can't exceed the collisions, and methods that all reach that limit may still differ on the barrier. Tunnelling, other conformers and a weakly bound molecule's free gliding are left out, so the spread isn't the whole error. These are single steps on an ideal face, and not rates of growth.", "celsius": [150, 250, 350], "pressures_Pa": {"precursor": 10, "inhibitor": 100, "co-reactant": 100}}, "surfaces": {"Ru(0001)": {"is": "bare Ru(0001)", "work_function_eV": {"r²SCAN+rVV10": 5.15}}, "SiO₂": {"is": "amorphous SiO₂ with 4.1 OH per nm²", "note": "This is one patch of 1.5 nm² of one glass, whose sites differ from each other and from other patches'. It has strained small rings, and hollows about 5 Å deep.", "slab's_band_edges_from_the_vacuum_eV": {"r²SCAN+rVV10": {"highest_filled": -8.15, "lowest_empty": -1.93}, "HSE06-D3(BJ)": {"highest_filled": -9.09, "lowest_empty": -1.75}}}}, "precursor_on_the_clean_surfaces": {"Ru(0001)": {"doubts": ["Some of these results are doubtful; see the notes after them."], "whole_molecule": {"held_by": "9 bonds between its O and the face's Ru and 1 bond between its Ru and the face's Ru", "shortest_distances_Å": {"its O to the face's Ru": 2.13, "its Ru to the face's Ru": 2.78}, "its_most_stretched_bond": "Ru–O, by 17%", "bader_charge_of_the_bound_molecule_e": -1.9, "binding_energy_eV": {"r²SCAN+rVV10": -4.76, "rev-vdW-DF2": -4.09, "optB88-vdW": -4.15, "spread": "0.67 eV (14%)"}, "vibrations": "calculated", "desorption": {"log10_prefactor_per_second_at_250_C": 16.8, "log10_rate_constant_per_second": {"r²SCAN+rVV10": [-39.2, -28.5, -21.2], "rev-vdW-DF2": [-31.1, -21.9, -15.7], "optB88-vdW": [-31.9, -22.5, -16.2], "spread": [8.1, 6.6, 5.5]}}}, "fastest_reaction_by_r²SCAN+rVV10_at_250_C": {"equation": "RuO₄ → RuO₃* + O*", "doubts": ["Some of these results are doubtful; see the notes after them."], "sort": "scission of its Ru–O bond", "lengths_at_its_top_Å": {"Ru–O, parting": 2.31}, "bader_charge_of_the_gas's_atoms_at_its_end_e": -2.4, "reaction_energy_eV": {"r²SCAN+rVV10": -5.64, "rev-vdW-DF2": -4.83, "optB88-vdW": -4.86, "spread": "0.81 eV (14%)"}, "vibrations": "calculated", "notes_on_the_results": {"doubts": ["One of its bonds parts where no saddle was located, so its saddle is that of another stage.", "Its reaction energy is that of a lower form of the product, to which no way was calculated."]}}, "notes_on_the_results": {"doubts": ["The search for poses also met a reacted state (RuO₄ → RuO₂* + O* + O*) at about -6.7 eV in r²SCAN+rVV10, below the bound molecule and every product on the surface that is given. No path to it is given, so the molecule may be held more firmly than these values and rates suggest.", "One of its paths starts from a minimum at about -5.3 eV in r²SCAN+rVV10, which lies below the bound molecule but wasn't counted as whole. A molecule that settles there is held more firmly, and may face higher barriers, than is given."]}}, "SiO₂": {"cell": "1.45 nm², 101 atoms before the gas, 1×1 k-points and 540 eV", "whole_molecule": {"held_by": "no bond or hydrogen bond, going by distances", "shortest_distances_Å": {"its Ru to the face's O": 3.24}, "bader_charge_of_the_bound_molecule_e": -0.02, "binding_energy_eV": {"r²SCAN+rVV10": -0.64, "rev-vdW-DF2": -0.49, "optB88-vdW": -0.7, "HSE06-D3(BJ)": -0.7, "ωB97M-V": -0.62, "spread": "0.21 eV (33%)"}, "vibrations": "calculated", "desorption": {"log10_prefactor_per_second_at_250_C": 15.2, "log10_rate_constant_per_second": {"r²SCAN+rVV10": [8.9, 10.1, 10.9], "rev-vdW-DF2": [10.6, 11.5, 12.1], "optB88-vdW": [8.2, 9.5, 10.4], "HSE06-D3(BJ)": [8.2, 9.6, 10.5], "ωB97M-V": [9.1, 10.3, 11.1], "spread": [2.4, 2.0, 1.7]}}}, "fastest_reaction_by_r²SCAN+rVV10_at_250_C": {"equation": "O–H* + RuO₄ → O–RuO₃(OH)*", "doubts": ["Some of these results are doubtful; see the notes after them."], "sort": "addition of the face's O–H to its oxo ligand", "lengths_at_its_top_Å": {"O–H, parting": 1.39, "H–O, forming": 1.07, "Ru–O, forming": 2.22}, "bader_charge_of_the_gas's_atoms_at_its_end_e": -0.1, "reaction_energy_eV": {"r²SCAN+rVV10": 0.51, "rev-vdW-DF2": 0.62, "optB88-vdW": 0.41, "HSE06-D3(BJ)": 0.64, "ωB97M-V": 0.67, "spread": "0.26 eV (51%)"}, "vibrations": "calculated", "log10_prefactor_per_second_at_250_C": 11.0, "notes_on_the_results": {"doubts": ["By r²SCAN+rVV10 at 250 °C its product mostly falls back, so its rate rests on the assumed further step, and would be higher if that is quicker."]}}}}, "inhibitor_on_the_clean_surfaces": {"Ru(0001)": {"whole_molecule": {"held_by": "1 bond between its N and the face's Ru", "shortest_distances_Å": {"its N to the face's Ru": 2.21}, "bader_charge_of_the_bound_molecule_e": 0.09, "binding_energy_eV": {"r²SCAN+rVV10": -1.85, "rev-vdW-DF2": -1.6, "optB88-vdW": -1.65, "spread": "0.25 eV (14%)"}, "vibrations": "calculated", "desorption": {"log10_prefactor_per_second_at_250_C": 18.1, "log10_rate_constant_per_second": {"r²SCAN+rVV10": [-3.1, 1.0, 3.7], "rev-vdW-DF2": [-0.2, 3.3, 5.7], "optB88-vdW": [-0.7, 2.9, 5.3], "spread": [2.9, 2.3, 2.0]}}}, "fastest_reaction_by_r²SCAN+rVV10_at_250_C": {"equation": "BuNH₂ → C₄H₁₀N* + H*, by C–H scission", "doubts": ["Some of these results are doubtful; see the notes after them."], "sort": "scission of one of its C–H bonds", "lengths_at_its_top_Å": {"C–H, parting": 1.55}, "bader_charge_of_the_gas's_atoms_at_its_end_e": -0.46, "reaction_energy_eV": {"r²SCAN+rVV10": -2.12, "rev-vdW-DF2": -1.77, "optB88-vdW": -1.63, "spread": "0.49 eV (23%)"}, "vibrations": "calculated", "log10_prefactor_per_second_at_250_C": 12.8, "notes_on_the_results": {"doubts": ["By r²SCAN+rVV10 at 250 °C its H could return within a second, so its rate holds only if that H is carried off."]}}, "other_reactions": [{"equation": "BuNH₂ → C₄H₁₀N* + H*, by N–H scission", "r²SCAN+rVV10": {"reaction_energy_eV": -2.02}}]}, "SiO₂": {"cell": "1.45 nm², 101 atoms before the gas, 1×1 k-points and 540 eV", "whole_molecule": {"held_by": "1 hydrogen bond between its N and the face's H and 1 hydrogen bond between its H and the face's O", "shortest_distances_Å": {"its N to the face's H": 1.41, "its H to the face's O": 2.0}, "bader_charge_of_the_bound_molecule_e": 0.14, "binding_energy_eV": {"r²SCAN+rVV10": -1.31, "rev-vdW-DF2": -1.29, "optB88-vdW": -1.5, "HSE06-D3(BJ)": -1.35, "ωB97M-V": -1.23, "spread": "0.27 eV (21%)"}, "vibrations": "calculated", "desorption": {"log10_prefactor_per_second_at_250_C": 18.3, "log10_rate_constant_per_second": {"r²SCAN+rVV10": [3.4, 6.2, 8.2], "rev-vdW-DF2": [3.6, 6.5, 8.3], "optB88-vdW": [1.1, 4.4, 6.6], "HSE06-D3(BJ)": [2.9, 5.8, 7.8], "ωB97M-V": [4.3, 7.0, 8.8], "spread": [3.2, 2.6, 2.2]}}}, "fastest_reaction_by_r²SCAN+rVV10_at_250_C": {"equation": "OH* + BuNH₂ → C₄H₁₀N* + H₂O", "doubts": ["Some of these results are doubtful; see the notes after them."], "sort": "condensation of its N–H with the face's O–H group", "lengths_at_its_top_Å": {"N–H, parting": 1.24, "O–H, parting": 1.53, "Si–N, forming": 1.81, "H–O, forming": 1.24}, "reaction_energy_with_the_by_product_in_the_gas_eV": {"r²SCAN+rVV10": 0.26, "rev-vdW-DF2": 0.23, "optB88-vdW": 0.15, "HSE06-D3(BJ)": 0.19, "ωB97M-V": 0.23, "spread": "0.11 eV (42%)"}, "the_same_with_the_product_settled_to_a_lower_form_which_the_rates_do_not_use_eV": {"r²SCAN+rVV10": 0.15, "rev-vdW-DF2": 0.1, "optB88-vdW": -0.06, "HSE06-D3(BJ)": 0.05, "ωB97M-V": 0.1, "spread": "0.21 eV (140%)"}, "desorption_barrier_of_the_by_product_eV": {"r²SCAN+rVV10": 0.5, "rev-vdW-DF2": 0.47, "optB88-vdW": 0.53, "HSE06-D3(BJ)": 0.46, "ωB97M-V": 0.46, "spread": "0.07 eV (14%)"}, "vibrations": "calculated", "log10_prefactor_per_second_at_250_C": 12.5, "notes_on_the_results": {"doubts": ["Another proposed path, which might be lower, came to nothing in DFT."]}}, "other_reactions": [{"equation": "BuNH₂ → C₄H₁₀N* + H*, by N–H scission, opening one of the face's Si–O bonds", "r²SCAN+rVV10": {"reaction_energy_eV": -0.61}, "notes_on_the_results": {"doubts": ["At 250 °C its product mostly falls back."]}}]}}, "inhibitor_layers": {"Ru(0001)": {"form": "a layer of C₄H₁₀N from BuNH₂, held by C–Ru and N–Ru bonds (BuNH₂ → C₄H₁₀N* + ½ H₂)", "molecules_in_the_cell": 4, "molecules_per_nm2": 2.5, "height_Å": 4.2, "bonds_to_the_face": {"C–Ru": {"for_each_molecule": 1.0, "mean_Å": 2.17}, "N–Ru": {"for_each_molecule": 1.0, "mean_Å": 2.19}}, "share_of_the_face_hidden_from_above": 0.8, "widest_opening_from_above_Å": 2.3, "widest_opening_with_one_missing_Å": 4.7, "energy_of_adding_the_first_eV": {"r²SCAN+rVV10": -1.46, "rev-vdW-DF2": -1.25, "optB88-vdW": -1.18, "spread": "0.28 eV (19%)"}, "loss_by_heat": {"equation": "C₄H₁₀N* → C₄H₉N + H*", "doubts": ["Some of these results are doubtful; see the notes after them."], "note": "In r²SCAN+rVV10 its top is crossed far faster than this, and the rate is set by the escape of what leaves.", "reaction_energy_with_the_by_product_adsorbed_eV": {"r²SCAN+rVV10": -0.05, "rev-vdW-DF2": -0.06, "optB88-vdW": 0.08, "spread": "0.14 eV"}, "reaction_energy_with_the_by_product_in_the_gas_eV": {"r²SCAN+rVV10": 1.7, "rev-vdW-DF2": 1.5, "optB88-vdW": 1.64, "spread": "0.20 eV (12%)"}, "vibrations": "calculated", "log10_rate_per_molecule_per_second": {"r²SCAN+rVV10": [-1.1, 2.8, 5.4], "rev-vdW-DF2": [1.2, 4.7, 7.0], "optB88-vdW": [1.1, 4.6, 6.8], "spread": [2.3, 1.9, 1.6]}, "notes_on_the_results": {"doubts": ["The layer is crowded, in that its weakest molecule gains 0.6 eV less than a lone one in r²SCAN+rVV10. Any one molecule's loss can relieve that, so a fast loss may only thin the layer.", "Its molecules also rest on the face by a fully bonded N, O or S. Scissions at that atom weren't searched, so the layer may go far sooner than this."]}}, "loss_by_H₂": {"equation": "C₄H₁₀N* + H₂ → BuNH₂ + H*", "doubts": ["Some of these results are doubtful; see the notes after them."], "reaction_energy_with_the_by_product_in_the_gas_eV": {"r²SCAN+rVV10": 0.3, "rev-vdW-DF2": 0.24, "optB88-vdW": 0.37, "spread": "0.13 eV (43%)"}, "vibrations": "calculated", "notes_on_the_results": {"doubts": ["This is of H₂'s binding. No bound state of the whole molecule was found.", "The layer is crowded, in that its weakest molecule gains 0.6 eV less than a lone one in r²SCAN+rVV10. Any one molecule's loss can relieve that, so a fast loss may only thin the layer."]}}}, "SiO₂": {"form": "a layer of C₄H₁₀N from BuNH₂, held by N–Si bonds, in place of some of the face's OH (BuNH₂ + OH* → C₄H₁₀N* + H₂O)", "molecules_in_the_cell": 5, "molecules_per_nm2": 3.4, "height_Å": 3.7, "bonds_to_the_face": {"N–Si": {"for_each_molecule": 1.0, "mean_Å": 1.7}}, "hydrogen_bonds": {"the face's O–H to its N": {"for_each_molecule": 0.2, "mean_Å": 1.83}, "its N–H to the face's O": {"for_each_molecule": 0.2, "mean_Å": 1.93}}, "share_of_the_face_hidden_from_above": 0.85, "widest_opening_from_above_Å": 2.6, "widest_opening_with_one_missing_Å": 2.5, "face's_protons_left_in_the_cell": {"O–H": 1}, "energy_of_adding_the_first_eV": {"r²SCAN+rVV10": 0.05, "rev-vdW-DF2": -0.01, "optB88-vdW": -0.16, "HSE06-D3(BJ)": -0.09, "ωB97M-V": -0.04, "spread": "0.21 eV"}, "notes_on_the_results": {"doubts": ["By r²SCAN+rVV10 this form wouldn't be taken up in 100 s at 100 Pa and then stay for a second, between 100 and 300 °C, so the layer may not form.", "At 200 °C, with the inhibitor at 100 Pa and what it gives off at 0.1 Pa, this layer's free energy is about 0.4 eV a cell above that of a layer of 1 molecule, by r²SCAN+rVV10 and a lone molecule's thermal terms. So it would fill only with more of the inhibitor, or less of that gas."]}}}, "precursor_on_a_full_layer": {"Ru(0001)": {"note": "These take the layer as given, though r²SCAN+rVV10 doesn't show it to stay at 250 or 350 °C.", "cell": "1.57 nm², with 160 atoms in the slab and its layer, 2×2 k-points and a cutoff of 540 eV", "not_searched": ["No further reaction was searched, since in the learned potential the precursor reacts freely with the face itself."], "whole_molecule": {"held_by": "bonding of its O to the face's Ru, bonding of its Ru to the face's Ru and hydrogen bonding of its O to an inhibitor's H", "shortest_distances_Å": {"its Ru to the face's Ru": 2.6, "its O to the face's Ru": 1.92}, "height_of_its_Ru_above_the_undisturbed_layer's_highest_heavy_atom_Å": -2.0, "bader_charge_of_the_bound_molecule_e": -2.02, "binding_energy_eV": {"r²SCAN+rVV10": -5.31, "rev-vdW-DF2": -4.54, "optB88-vdW": -4.58, "spread": "0.77 eV (15%)"}, "vibrations": "estimated", "desorption": {"log10_prefactor_per_second_at_250_C": 17.7, "log10_rate_constant_per_second": {"r²SCAN+rVV10": [-45.3, -33.3, -25.1], "rev-vdW-DF2": [-36.2, -25.8, -18.9], "optB88-vdW": [-36.7, -26.3, -19.2], "spread": [9.1, 7.5, 6.2]}}}}, "SiO₂": "It wasn't calculated, since this layer isn't shown to stay at any of these temperatures, by any of the methods."}, "precursor_on_a_layer_with_one_molecule_missing": {"Ru(0001)": {"note": "These take the layer as given, though r²SCAN+rVV10 doesn't show it to stay at 250 or 350 °C.", "cell": "1.57 nm², with 145 atoms in the slab and its layer, 2×2 k-points and a cutoff of 540 eV", "not_searched": ["No further reaction was searched, since in the learned potential the precursor reacts freely with the face itself.", "The products of scission of its Ru–O bond didn't keep their bonds as DFT relaxed them."], "whole_molecule": {"held_by": "bonding of its O to the face's Ru, bonding of its Ru to the face's Ru and hydrogen bonding of its O to an inhibitor's H", "shortest_distances_Å": {"its O to the face's Ru": 1.92}, "height_of_its_Ru_above_the_undisturbed_layer's_highest_heavy_atom_Å": -2.0, "bader_charge_of_the_bound_molecule_e": -1.91, "binding_energy_eV": {"r²SCAN+rVV10": -5.04, "rev-vdW-DF2": -4.31, "optB88-vdW": -4.36, "spread": "0.73 eV (14%)"}, "vibrations": "estimated", "desorption": {"log10_prefactor_per_second_at_250_C": 17.7, "log10_rate_constant_per_second": {"r²SCAN+rVV10": [-42.2, -30.7, -23.0], "rev-vdW-DF2": [-33.5, -23.7, -17.0], "optB88-vdW": [-34.0, -24.1, -17.4], "spread": [8.7, 7.0, 6.0]}}}, "fastest_reaction_by_r²SCAN+rVV10_at_250_C": {"equation": "RuO₄ → its products* (Ru–O parted)", "doubts": ["Some of these results are doubtful; see the notes after them."], "sort": "the reaction of a pose as DFT relaxed it", "reaction_energy_eV": {"r²SCAN+rVV10": -6.07, "rev-vdW-DF2": -5.35, "optB88-vdW": -5.47, "spread": "0.72 eV (12%)"}, "vibrations": "estimated", "notes_on_the_results": {"doubts": ["No barrier was found on the path to its product, so its rate is an upper limit.", "That nothing hinders its way from the gas is the learned potential's finding alone."]}}, "notes_on_the_results": {"doubts": ["The precursor binds less strongly here than on the full layer. That layer's pose was tried here too, less the missing molecule, and did worse than there."]}}, "SiO₂": "It wasn't calculated, since this layer isn't shown to stay at any of these temperatures, by any of the methods."}, "comparison": {"about": "These are calculated steps on ideal slabs, and no forecast of whether or where a film grows, even where the methods agree. A rule that we built on such steps called 22 of 50 published cases of selective deposition rightly (44%), where always saying “no selectivity” gets 25. What follows comes from the same states as the rates above. The precursor's uptake is how often an empty site gains it for at least a second. Where the bound molecule stays that long, every collision is assumed to count, less any that a calculated saddle before that state turns back. Otherwise it's the collisions times the chance of its likeliest reaction that leaves its central atom there. It has a range where a product can fall back or carry that atom off, or where the whole molecule, if it ignored its neighbours, would fill most sites but leaves within a second, as the further step that uses that state up takes a second or no time. Where r²SCAN+rVV10 has a by-product leave within that second, its calculated exit is the further step, and gives no range. By our own criterion the inhibitor stays where a lone molecule takes the layer's form within 100 s at 100 Pa, and then can't return to the gas within a second. A form that loses an H to a metal, or an acidic one to a bare metallic nitride's N or a metal's adsorbed O (whose hop to the metal is assumed), stays instead unless it's over 0.2 eV uphill in free energy, with that H adsorbed or gone as H₂ at 0.1 Pa, and always where we lack the H's energy. The layer is then taken to be complete, unless heat removes one of its molecules, or takes one over the top of a scission on a metal (other than a β hydrogen's), within a second, which may only thin it, and the precursor then has no rate. Nor has it where a form that wouldn't last crosses such a top, or loses one of two fragments other than H, sooner than it returns to the gas. Otherwise, where no form stays the surface is taken to be clean, though a few molecules may still break there, and where only another form does, whose layer wasn't calculated, the precursor has no rate. A layer is full by our own cut-off on what a further molecule gains, and a missing molecule's site is as it was before the inhibitor came. Further bonds, cross-links and reactions of a molecule's leftover ligands are left out, and only a few sorts of loss were searched. A form that has given off a by-product is assumed not to return, though on a hydroxylated oxide it might, by taking a neighbouring OH's proton.", "the_inhibitor's_fate": {"Ru(0001)": {"note": "These leave out a possible way of decomposing, which wasn't searched.", "r²SCAN+rVV10": ["stays but loses a further H", "thins or decomposes", "thins or decomposes"], "rev-vdW-DF2": ["thins or decomposes", "thins or decomposes", "thins or decomposes"], "optB88-vdW": ["thins or decomposes", "thins or decomposes", "thins or decomposes"]}, "SiO₂": {"r²SCAN+rVV10": ["reacts too slowly to stay", "reacts too slowly to stay", "reacts too slowly to stay"], "rev-vdW-DF2": ["reacts too slowly to stay", "reacts too slowly to stay", "reacts too slowly to stay"], "optB88-vdW": ["reacts too slowly to stay", "reacts too slowly to stay", "reacts too slowly to stay"], "HSE06-D3(BJ)": ["reacts too slowly to stay", "reacts too slowly to stay", "reacts too slowly to stay"], "ωB97M-V": ["reacts too slowly to stay", "reacts too slowly to stay", "reacts too slowly to stay"]}}, "log10_of_the_precursor's_uptake_on_Ru(0001)_over_that_on_SiO₂": {"without the inhibitor": {"r²SCAN+rVV10": ["11.3 to 23.4", "10.0 to 22.0", "9.1 to 21.1"], "rev-vdW-DF2": ["12.2 to 24.7", "10.7 to 23.1", "9.6 to 21.9"], "optB88-vdW": ["10.1 to 22.2", "9.0 to 21.1", "8.2 to 20.3"], "spread": [2.5, 2.0, 1.6]}}, "at_250_C": {"without the inhibitor": "By r²SCAN+rVV10, on Ru(0001) the precursor binds by 4.8 eV and stays, and is assumed to be taken up at every collision, which is an upper limit, as any barrier on its way in is left out. On SiO₂ the precursor is taken up by reacting (O–H* + RuO₄ → O–RuO₃(OH)*), at under 10^-10 s⁻¹, or at about 10^-6 s⁻¹ if that product, which can fall back, is used up at once. Its calculated uptake is at least tenfold faster on Ru(0001) by all 3 methods."}}, "run_times": {"about": "Measured hours of all the calculations that this pair draws on, most of which other records share. A card is a GPU.", "programs": ["dft", "dft", "PET-MAD-S 1.6.0", "simple-dftd3 1.7"], "r²SCAN+rVV10": {"core_hours": 2187.7}, "rev-vdW-DF2": {"core_hours": 176.47}, "optB88-vdW": {"core_hours": 233.46}, "HSE06-D3(BJ)": {"core_hours": 1.37, "card_hours": 0.12}, "ωB97M-V": {"core_hours": 20.88, "card_hours": 0.17}, "searches, and other runs": {"core_hours": 375.62, "card_hours": 0.24}}}